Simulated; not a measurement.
{"material": "Fm-3m Ir(100) on Pnma NiSi(001)", "family": "joints between two conductors", "design": {"substrate": "NiSi", "film": "Ir", "fit": 1}, "method": "One abrupt interface between two stoichiometric slabs in vacuum, at 0 K, with the film strained to the substrate. Indices are on the axes of each space group's standard setting. Each crystal was relaxed beforehand in r²SCAN+rVV10 in VASP. The learned potential PET-MAD ranked its faces and endings, and with D3 chose the arrangement, and but for magnetic metals and some other magnets set the film's thinning and inner displacements and each slab's far face, which DFT holds as they are. r²SCAN+rVV10 in our DFT code (PAW, 480 eV, dipole correction) relaxed up to 6 Å on each side of the interface, and the same atoms of each slab alone, for up to three pairs of endings. The values are those of the pair with the highest work of separation less the cost of its two cuts, which is the potential's less what the bare slabs gain in DFT.", "check_against_measurements": {"summary": "The works were compared with published values for 30 pairs. The 6 pairs of solid elements, whose values rest on estimated surface energies, were 0.27 J/m² off (root mean square), but the 24 of a metal on a carbide, nitride or boride, mostly measured as liquid drops and then raised by 28% (the median by which the solid metals' calculated surface energies exceed their liquids' measured surface tensions), were 1.3 J/m² too high on average, and their differences hardly beat predicting none (1.15 against 1.26 J/m²). The work functions of 41 faces, nearly all of elements, were 0.31 eV off, and 0.11 eV too low on average. Works between other compounds, and the distance, are unchecked. About a fifth of the library was added after this comparison: most of its magnets, ordered alloys and semimetals, every crystal of over 24 atoms, and those with Pr, Nd or a noble gas.", "properties": {"work of separation": {"bar": "missed, with an error in a change of 1.18 J/m², against a bar of 0.45 and 1.44 for predicting no change", "least_change_taken_as_resolved": "1.45 J/m²"}, "contact potential": {"bar": "missed, with an error in a change of 0.41 eV, against a bar of 0.30 and 0.82 for predicting no change", "least_change_taken_as_resolved": "0.45 eV"}}}, "warnings": ["Nothing tests how far the two crystals would react in time, or whether this interface could be grown. Other faces, endings or oxygen contents can give very different values."], "substrate": {"formula": "NiSi", "space_group": "Pnma", "lattice_lengths_A": [5.109, 3.329, 5.567], "face": "(001)", "cells_in_the_ending": 1, "outer_planes_before_relaxing": "Si, Ni at 0.6 Å, Ni at 1.3 Å, Si at 1.9 Å", "on_the_relaxed_bare_face": "each element's outermost atom lies at a depth of 0.0 Å for Si and 0.6 Å for Ni", "bare_work_function_eV": 4.62}, "film": {"formula": "Ir", "space_group": "Fm-3m", "lattice_lengths_A": [3.833, 3.833, 3.833], "face": "(100)", "cells_in_the_ending": 1, "outer_planes_before_relaxing": "Ir, Ir at 1.9 Å", "note": "The lattice lengths are the unstrained crystal's, and the bare levels the strained film's.", "bare_work_function_eV": 5.72}, "fit": "7 cells of Ir(100) on 3 of NiSi(001), with [01-3] along [1-10], in 51.0 Å² and 109 atoms; the film is strained by +3.2% and −3.8% in the plane and +0.2% along its normal", "values": {"work_of_separation_J_per_m2": 5.13, "shortest_distance_across_A": 2.3, "contact_potential_eV": 1.11}, "standard_errors": {}, "definitions": {"work_of_separation_J_per_m2": "The energy to part the interface into two relaxed slabs, with the film still strained.", "shortest_distance_across_A": "The shortest distance between an atom of the substrate and one of the film.", "contact_potential_eV": "The film's work function less the substrate's, on the bare faces that join."}, "search": ["the learned potential PET-MAD, with D3's dispersion, relaxed 32 placings, and has a work of separation of 5.09 J/m² for this one", "NiSi ends, before relaxing and in one cell of its face, in Si, Ni at 0.6 Å, Ni at 1.3 Å, Si at 1.9 Å"], "other_endings": [], "bonding": "shortest distance across 2.30 Å (Ir–Si, the film's atom first); contacts within 1.17 times their covalent radii and 0.7 Å of both atoms' shortest: Ir–Si 23.5 per nm² at 2.30–2.71 Å, Ir–Ni 25.5 per nm² at 2.53–3.09 Å", "structure": {"cell_A": [[3.329, 5.109, 0.0], [-6.657, 5.109, 0.0], [0.0, 0.0, 40.32]], "symbols": "Si Ni Ni Si Si Ni Ni Si Si Ni Ni Si Si Ni Ni Si Si Ni Ni Si Si Ni Ni Si Si Ni Ni Si Si Ni Ni Si Si Ni Ni Si Si Ni Ni Si Si Ni Ni Si Si Ni Ni Si Si Ni Ni Si Si Ni Ni Si Si Ni Ni Si Ir Ir Ir Ir Ir Ir Ir Ir Ir Ir Ir Ir Ir Ir Ir Ir Ir Ir Ir Ir Ir Ir Ir Ir Ir Ir Ir Ir Ir Ir Ir Ir Ir Ir Ir Ir Ir Ir Ir Ir Ir Ir Ir Ir Ir Ir Ir Ir Ir", "substrate_atoms": 60, "positions_from_the_learned_potential_A": [[-0.83, 6.04, 7.37], [-2.5, 7.53, 7.78], [-5.82, 5.02, 8.45], [-4.16, 3.46, 8.92], [-2.5, 6.72, 9.94], [-0.83, 5.13, 10.49], [-0.83, 7.71, 11.15], [-2.5, 9.3, 11.75], [-0.83, 6.02, 12.67], [-2.5, 7.62, 13.25], [-5.82, 5.07, 13.94], [-4.16, 3.47, 14.53], [-2.48, 6.74, 15.45], [-0.85, 5.12, 16.06], [-0.79, 7.67, 16.69], [-2.52, 9.34, 17.38], [-0.72, 5.87, 18.25], [-2.31, 7.47, 18.61], [-6.02, 5.36, 19.46], [-4.55, 3.77, 19.97], [-4.16, 6.04, 7.37], [0.83, 2.42, 7.78], [0.83, 5.02, 8.45], [-4.16, 8.57, 8.92], [0.83, 1.61, 9.94], [-4.16, 5.13, 10.49], [-4.16, 7.71, 11.15], [0.83, 4.19, 11.75], [-4.16, 6.02, 12.67], [0.83, 2.51, 13.25], [0.83, 5.07, 13.94], [-4.16, 8.58, 14.53], [0.83, 1.66, 15.47], [-4.18, 5.15, 16.05], [-4.12, 7.71, 16.7], [0.87, 4.17, 17.25], [-4.2, 6.0, 18.2], [0.82, 2.53, 18.7], [0.94, 4.91, 19.49], [-3.96, 7.66, 20.07], [-0.83, 0.94, 7.37], [-2.5, 2.42, 7.78], [-2.5, 5.02, 8.45], [-0.83, 3.46, 8.92], [0.83, 6.72, 9.94], [2.5, 5.13, 10.49], [-0.83, 2.6, 11.15], [-2.5, 4.19, 11.75], [-0.83, 0.91, 12.67], [-2.5, 2.51, 13.25], [-2.5, 5.07, 13.94], [-0.83, 3.47, 14.53], [0.82, 6.73, 15.42], [2.5, 5.17, 16.01], [-0.9, 2.62, 16.7], [-2.55, 4.21, 17.37], [-1.01, 1.0, 18.21], [-2.77, 2.55, 18.9], [-2.48, 5.12, 19.53], [-0.94, 3.26, 19.97], [-3.38, 9.34, 32.95], [0.42, 0.95, 31.12], [-3.39, 9.34, 29.19], [0.41, 0.95, 27.26], [-3.38, 9.35, 25.33], [0.44, 1.0, 23.41], [-3.39, 9.37, 21.6], [-1.48, 1.31, 32.95], [-1.01, 3.14, 31.12], [-1.49, 1.31, 29.19], [-1.01, 3.14, 27.26], [-1.48, 1.31, 25.32], [-1.0, 3.15, 23.45], [-1.51, 1.28, 21.41], [0.9, 2.77, 32.95], [1.37, 4.6, 31.12], [0.89, 2.77, 29.19], [1.37, 4.6, 27.26], [0.92, 2.79, 25.34], [1.34, 4.58, 23.4], [0.84, 2.78, 21.43], [-2.91, 3.5, 32.95], [-2.44, 5.33, 31.12], [-2.91, 3.5, 29.19], [-2.44, 5.33, 27.26], [-2.91, 3.51, 25.35], [-2.46, 5.32, 23.43], [-2.88, 3.49, 21.54], [-0.53, 4.96, 32.95], [-0.06, 6.79, 31.12], [-0.54, 4.96, 29.19], [-0.06, 6.79, 27.26], [-0.54, 4.96, 25.34], [-0.02, 6.81, 23.42], [-0.57, 5.01, 21.57], [-4.33, 5.69, 32.95], [-3.86, 7.52, 31.12], [-4.34, 5.69, 29.19], [-3.87, 7.52, 27.26], [-4.36, 5.68, 25.33], [-3.85, 7.51, 23.45], [-4.36, 5.68, 21.47], [-1.96, 7.15, 32.95], [-4.81, 3.87, 31.12], [-1.96, 7.15, 29.19], [-4.82, 3.87, 27.26], [-1.95, 7.15, 25.33], [-4.85, 3.83, 23.42], [-2.0, 7.1, 21.37]], "relaxed_positions_A": [[-0.83, 6.04, 7.37], [-2.5, 7.53, 7.78], [-5.82, 5.02, 8.45], [-4.16, 3.46, 8.92], [-2.5, 6.72, 9.94], [-0.83, 5.13, 10.49], [-0.83, 7.71, 11.15], [-2.5, 9.3, 11.75], [-0.83, 6.02, 12.67], [-2.5, 7.62, 13.25], [-5.82, 5.07, 13.94], [-4.16, 3.47, 14.53], [-2.49, 6.74, 15.45], [-0.85, 5.12, 16.06], [-0.82, 7.67, 16.7], [-2.53, 9.35, 17.41], [-0.76, 5.89, 18.25], [-2.33, 7.49, 18.66], [-5.99, 5.36, 19.5], [-4.56, 3.76, 20.07], [-4.16, 6.04, 7.37], [0.83, 2.42, 7.78], [0.83, 5.02, 8.45], [-4.16, 8.57, 8.92], [0.83, 1.61, 9.94], [-4.16, 5.13, 10.49], [-4.16, 7.71, 11.15], [0.83, 4.19, 11.75], [-4.16, 6.02, 12.67], [0.83, 2.51, 13.25], [0.83, 5.07, 13.94], [-4.16, 8.58, 14.53], [0.83, 1.66, 15.47], [-4.2, 5.15, 16.05], [-4.12, 7.72, 16.71], [0.87, 4.18, 17.29], [-4.2, 6.02, 18.21], [0.82, 2.55, 18.75], [0.86, 4.96, 19.49], [-3.96, 7.62, 20.14], [-0.83, 0.94, 7.37], [-2.5, 2.42, 7.78], [-2.5, 5.02, 8.45], [-0.83, 3.46, 8.92], [0.83, 6.72, 9.94], [2.5, 5.13, 10.49], [-0.83, 2.6, 11.15], [-2.5, 4.19, 11.75], [-0.83, 0.91, 12.67], [-2.5, 2.51, 13.25], [-2.5, 5.07, 13.94], [-0.83, 3.47, 14.53], [0.82, 6.74, 15.44], [2.51, 5.17, 16.03], [-0.89, 2.61, 16.71], [-2.56, 4.2, 17.37], [-1.0, 1.02, 18.27], [-2.79, 2.56, 18.92], [-2.49, 5.11, 19.54], [-0.95, 3.25, 20.04], [-3.37, 9.33, 33.02], [0.43, 0.93, 31.18], [-3.37, 9.33, 29.26], [0.43, 0.94, 27.33], [-3.37, 9.34, 25.39], [0.44, 0.97, 23.48], [-3.37, 9.35, 21.66], [-1.47, 1.3, 33.02], [-0.99, 3.12, 31.18], [-1.47, 1.3, 29.26], [-1.0, 3.12, 27.33], [-1.47, 1.3, 25.39], [-0.99, 3.13, 23.52], [-1.51, 1.25, 21.45], [0.91, 2.76, 33.02], [1.38, 4.58, 31.18], [0.91, 2.76, 29.26], [1.38, 4.58, 27.33], [0.93, 2.77, 25.41], [1.35, 4.56, 23.47], [0.85, 2.76, 21.48], [-2.89, 3.49, 33.02], [-2.42, 5.31, 31.18], [-2.9, 3.49, 29.26], [-2.42, 5.31, 27.33], [-2.9, 3.49, 25.41], [-2.45, 5.3, 23.5], [-2.85, 3.48, 21.6], [-0.51, 4.95, 33.02], [-0.04, 6.77, 31.18], [-0.52, 4.95, 29.26], [-0.05, 6.77, 27.33], [-0.52, 4.95, 25.4], [0.0, 6.79, 23.49], [-0.54, 5.01, 21.62], [-4.32, 5.68, 33.02], [-3.85, 7.5, 31.18], [-4.32, 5.68, 29.26], [-3.85, 7.5, 27.33], [-4.34, 5.67, 25.4], [-3.84, 7.5, 23.51], [-4.34, 5.66, 21.56], [-1.94, 7.14, 33.02], [-4.8, 3.85, 31.18], [-1.95, 7.14, 29.26], [-4.8, 3.85, 27.33], [-1.94, 7.13, 25.4], [-4.83, 3.82, 23.5], [-2.01, 7.08, 21.44]], "largest_force_eV_per_A": 0.022}, "run_times": ["structure search with the learned potential PET-MAD and D3 (109 atoms): 168 s on 16 vCPUs (Intel Xeon).", "r²SCAN+rVV10 relaxation of a slab in our DFT code, 3 runs (49 to 109 atoms): 41 to 278 s each on 16 vCPUs (AMD EPYC).", "r²SCAN+rVV10 single point of a slab in our DFT code, 3 runs (49 to 109 atoms): 48 to 366 s each on 16 vCPUs (AMD EPYC)."]}